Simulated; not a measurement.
{"formula": "Mo", "space_group": "Im-3m", "property": "sound speeds, the Debye temperature, and rough estimates of the thermal conductivity", "method": {"name": "Christoffel's equation for sound, starting from the crystal as relaxed in rVV10", "program": "VASP 6.6.1", "run_in": "rVV10", "by_quantity": ["Debye temperature, longitudinal speed of sound, transverse speed of sound: rVV10, from the elastic constants"], "in_general": "The elastic constants, from strained cells in the ground state's own method, give the speeds and the Debye temperature. Cahill's model gives the conductivity of a glass, and Slack's formula a rough one for the crystal, with no scattering calculated and the anharmonicity guessed from Poisson's ratio. In our test on 51 measured crystals, with r²SCAN's elastic constants, Slack's was typically off by a factor of 2.6, either way. The ground state's own program gives the stresses. Our own scripts fit the elastic constants to them, and apply the published formulas."}, "values": {"longitudinal_sound_speed_of_a_polycrystal_in_km/s": 6.47, "shear_sound_speed_of_a_polycrystal_in_km/s": 3.47, "Debye_mean_of_the_sound_speeds_in_km/s": 3.87, "highest_sound_speed_in_any_direction_in_km/s": 6.74, "lowest_sound_speed_in_any_direction_in_km/s": 3.25, "acoustic_impedance_of_a_polycrystal_in_MRayl": 63.7, "Debye_temperature_from_the_elastic_constants_in_K": 456, "least_lattice_thermal_conductivity_at_300_K_by_Cahill's_model_in_W/(m_K)": 1.0, "lattice_thermal_conductivity_at_300_K_by_Slack's_formula_in_W/(m_K)": null}, "structure": {"cell": {"a": 3.186}, "sites": [["Mo", "2a", 0, 0, 0]], "relaxed_in": "rVV10", "starting_structure": "a measured one from the Crystallography Open Database"}, "notes_on_the_results": {"notes": ["Sound, from the elastic constants by VASP's rVV10: in a polycrystal 6.47 km/s lengthwise and 3.47 in shear, from a bulk modulus of 253 GPa, a shear modulus of 119 GPa and a density of 9.85 g/cm³. Its acoustic impedance is 63.7 MRayl.", "The three waves' speeds in km/s are 6.74, 3.25 and 3.25 along a. Over all directions they range from 3.25 to 6.74.", "Debye temperature: 456 K, from a mean speed of 3.87 km/s, which is over the single crystal's directions and weights the slowest waves most.", "Cahill's model gives 1.00 W/(m K) at 300 K for the conductivity that its lattice would have as a glass, which is roughly the least that it could have.", "In rVV10 it is a metal, whose electrons carry and scatter heat, so Slack's estimate is left out."]}, "run_times": {"this_calculation": ["The learned potential PET-OMat, finite-difference Hessian to precondition DFT's relaxation, 2 runs (1 atom): 1 s each on 4 vCPUs (Intel Xeon).", "VASP, rVV10 relaxation in a fixed cell for the elastic constants, 2 runs (1 atom, 29×29×29 k-mesh, 1 step): 67 to 91 s each on 16 vCPUs (AMD EPYC).", "Together these used 42 vCPU-minutes."]}}